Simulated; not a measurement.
{"material": "Bi(0001) on Si₃N₄(10−10) (β-silicon nitride structure)", "family": "metal films on covalent crystals", "design": {"metal": "Bi(0001)", "substrate": "Si3N4(10-10)"}, "interface": "Bi(0001) on Si₃N₄(10−10) (β-silicon nitride structure)", "metal_structure": "α-arsenic", "model": "A clean film on a clean face, at 0 K. It is strained to a common cell with at least six of its atoms to a layer, and never to a smaller one or a multiple of that, even where the two lattices match, so it usually meets the face at many different sites. The work of adhesion is the work to part them, or twice the metal's surface energy if that is less. The contact angle follows from it by the Young–Dupré equation.", "method": "r²SCAN+rVV10 with PAW at 450 eV, in the DFT code. The learned potential PET-MAD searched for the face's reconstruction and the film's placing, and DFT relaxed the lowest that it found, with the ceramic's lower half held and the film's outer layers rigid. There is no dipole correction. Each material's crystal and surface energy, and an insulator's band edges, were calculated once beforehand, and aren't among this design's timed runs.", "check_against_measurements": {"summary": "This method failed its check. The work of adhesion was compared with published wetting, mostly read at second hand. Nearly all is of liquid drops, whose works were divided by 0.78, the median ratio of the liquids' measured tensions to the calculated surface energies. On 27 pairs, changes were 0.65 J/m² off, where 0.45 was allowed and predicting none gives 0.61, and the values were 0.7 J/m² too high on average, perhaps because the measured faces were oxidised. Changes of metal on one crystal were 0.44 off, against 0.70, and changes of crystal 0.92, against 0.36. The angle was not scored, and the height and the barrier are unchecked. Only six of the listed crystals were compared, and no film of Sb, Bi or a compound.", "properties": {}}, "warnings": ["To fit the cell, the film is strained by over 7% in one direction, far more than a thick film would hold. The work to part is that strained film's, while the metal's surface energy, which sets the contact angle and caps the work of adhesion, is the unstrained one.", "There is no spin–orbit coupling, which weakens the bonds of metallic bismuth, and lowers the conduction edge of a compound of lead or bismuth."], "caution": "Some of these results are doubtful; see the notes after them.", "work_of_adhesion_J_per_m2": 0.62, "work_to_part_J_per_m2": 0.85, "work_to_part_before_sides_relax_J_per_m2": 1.34, "work_to_part_by_PET_MAD_J_per_m2": 0.6, "given_back_as_sides_relax_J_per_m2": {"film": 0.18, "ceramic": 0.3}, "contact_angle_degrees": 0, "metal_surface_energy_J_per_m2": 0.31, "ceramic_surface_energy_mean_of_both_faces_J_per_m2": 2.86, "first_layer_above_highest_ceramic_atom_angstrom": 2.21, "first_layer_to_nearest_ceramic_atom": {"Bi–Si": {"least_angstrom": 2.68, "mean_angstrom": 3.34, "film_atoms": 6, "film_atoms_near_the_least": 2, "near_means_within_angstrom": 0.35}, "Bi–N": {"least_angstrom": 2.51, "mean_angstrom": 3.01, "film_atoms": 6, "film_atoms_near_the_least": 3, "near_means_within_angstrom": 0.35}}, "in_the_top_angstrom_of_a_cell_of_the_bare_face": "3 N and 3 Si", "area_angstrom2": 110.3, "film_principal_strains": [0.0707, -0.03], "angle_as_laid_between_film_shortest_in_plane_bond_and_face_shortest_repeat_degrees": 0.0, "k_mesh": [4, 2, 1], "electron_barrier_with_HSE06_edges_eV": 2.92, "ceramic_HSE06_gap_on_its_mesh_eV": 5.77, "barrier_range_over_the_middle_atoms_eV": 0.88, "barrier_definition": "The bulk's HSE06 conduction edge, lined up on the electrostatic potential at the slab's middle atoms, less the slab's r²SCAN+rVV10 Fermi level. The range is the span of those atoms' line-ups. That span is between single sites of a thin, relaxed slab, and isn't the mean's error. In 173 test designs the innermost atoms alone moved the mean by at most about 0.25 eV.", "bulk_HSE06_and_r2SCAN_edges_seconds_on_16_CPUs": 40, "crystals": ["Bi is indexed in R-3m, with a = 4.521 Å, c = 12.034 Å, as DFT relaxed it. It started from the Crystallography Open Database's entry 9009658, which PET-MAD relaxed first."], "structure_relaxed_by_PET_MAD": {"cell_angstrom": [[-7.595, 0.0, 0.0], [0.0, -14.52, 0.0], [0.0, 0.0, 34.52]], "elements": ["Si", "Si", "Si", "Si", "Si", "N", "N", "N", "N", "N", "N", "N", "N", "N", "N", "N", "N", "N", "N", "N", "Si", "Si", "Si", "Si", "Si", "Si", "Si", "Si", "Si", "Si", "N", "N", "N", "N", "N", "N", "N", "N", "N", "N", "Si", "Si", "Si", "Si", "Si", "Si", "Si", "Si", "Si", "Si", "N", "N", "N", "N", "N", "N", "N", "N", "N", "N", "N", "N", "N", "N", "N", "Si", "Si", "Si", "Si", "Si", "Si", "Si", "Si", "Si", "Si", "N", "N", "N", "N", "N", "N", "N", "N", "N", "N", "N", "N", "N", "N", "N", "Si", "Si", "Si", "Si", "Si", "Si", "Si", "Si", "Si", "Si", "N", "N", "N", "N", "N", "N", "N", "N", "N", "N", "Si", "Si", "Si", "Si", "Si", "Si", "Si", "Si", "Si", "Si", "N", "N", "N", "N", "N", "N", "N", "N", "N", "N", "N", "N", "N", "N", "N", "Si", "Si", "Si", "Si", "Si", "Bi", "Bi", "Bi", "Bi", "Bi", "Bi", "Bi", "Bi", "Bi", "Bi", "Bi", "Bi", "Bi", "Bi", "Bi", "Bi", "Bi", "Bi", "Bi", "Bi", "Bi", "Bi", "Bi", "Bi", "Bi", "Bi", "Bi", "Bi", "Bi", "Bi", "Bi", "Bi", "Bi", "Bi", "Bi", "Bi"], "positions_angstrom": [[-6.897, -10.89, 6.013], [-6.897, -7.986, 6.013], [-6.897, -5.082, 6.013], [-6.897, -2.178, 6.013], [-6.897, -13.794, 6.013], [-3.353, -9.439, 5.623], [-3.353, -6.535, 5.623], [-3.353, -3.631, 5.623], [-3.353, -0.727, 5.623], [-3.353, -12.343, 5.623], [-6.223, -9.438, 5.5], [-6.223, -6.534, 5.5], [-6.223, -3.63, 5.5], [-6.223, -0.726, 5.5], [-6.223, -12.342, 5.5], [-0.947, -10.89, 6.26], [-0.947, -7.986, 6.26], [-0.947, -5.082, 6.26], [-0.947, -2.178, 6.26], [-0.947, -13.794, 6.26], [-1.952, -9.438, 6.452], [-1.952, -6.534, 6.452], [-1.952, -3.63, 6.452], [-1.952, -0.726, 6.452], [-1.952, -12.342, 6.452], [-4.714, -9.438, 6.474], [-4.714, -6.534, 6.474], [-4.714, -3.63, 6.474], [-4.714, -0.726, 6.474], [-4.714, -12.342, 6.474], [-5.263, -10.89, 7.446], [-5.263, -7.986, 7.446], [-5.263, -5.082, 7.446], [-5.263, -2.178, 7.446], [-5.263, -13.794, 7.446], [-2.349, -9.438, 8.165], [-2.349, -6.534, 8.165], [-2.349, -3.63, 8.165], [-2.349, -0.726, 8.165], [-2.349, -12.342, 8.165], [-2.426, -10.89, 9.063], [-2.426, -7.986, 9.063], [-2.426, -5.082, 9.063], [-2.426, -2.178, 9.063], [-2.426, -13.794, 9.063], [-5.419, -10.89, 9.233], [-5.419, -7.986, 9.233], [-5.419, -5.082, 9.233], [-5.419, -2.178, 9.233], [-5.419, -13.794, 9.233], [-6.279, -9.438, 9.655], [-6.279, -6.534, 9.655], [-6.279, -3.63, 9.655], [-6.279, -0.726, 9.655], [-6.279, -12.342, 9.655], [-1.037, -10.89, 10.09], [-1.037, -7.986, 10.09], [-1.037, -5.082, 10.09], [-1.037, -2.178, 10.09], [-1.037, -13.794, 10.09], [-3.875, -10.89, 10.01], [-3.875, -7.986, 10.01], [-3.875, -5.082, 10.01], [-3.875, -2.178, 10.01], [-3.875, -13.794, 10.01], [-0.212, -9.438, 10.495], [-0.212, -6.534, 10.495], [-0.212, -3.63, 10.495], [-0.212, -0.726, 10.495], [-0.212, -12.342, 10.495], [-3.651, -10.887, 11.72], [-3.65, -7.994, 11.721], [-3.644, -5.082, 11.718], [-3.651, -2.171, 11.721], [-3.651, -13.798, 11.72], [-7.595, -9.435, 12.198], [-7.566, -6.534, 12.241], [-7.566, -3.625, 12.242], [-7.594, -0.724, 12.199], [-7.574, -12.34, 12.248], [-2.823, -9.44, 12.171], [-2.827, -6.537, 12.175], [-2.827, -3.627, 12.174], [-2.823, -0.725, 12.171], [-2.835, -12.342, 12.181], [-5.186, -10.882, 12.528], [-5.182, -7.995, 12.541], [-5.171, -5.082, 12.549], [-5.182, -2.168, 12.541], [-5.186, -13.802, 12.529], [-6.06, -9.442, 12.954], [-6.006, -6.541, 12.976], [-6.006, -3.623, 12.976], [-6.06, -0.722, 12.955], [-6.003, -12.342, 12.965], [-1.419, -9.441, 13.182], [-1.425, -6.542, 13.183], [-1.425, -3.624, 13.183], [-1.42, -0.725, 13.183], [-1.435, -12.343, 13.194], [-1.498, -10.886, 14.12], [-1.491, -7.992, 14.116], [-1.466, -5.083, 14.103], [-1.493, -2.174, 14.115], [-1.498, -13.8, 14.12], [-6.407, -9.448, 14.65], [-6.065, -6.554, 14.798], [-6.063, -3.611, 14.799], [-6.406, -0.714, 14.652], [-6.031, -12.342, 14.78], [-6.542, -10.834, 15.676], [-6.566, -8.076, 15.69], [-6.638, -5.081, 15.754], [-6.566, -2.086, 15.692], [-6.544, -13.849, 15.679], [-1.798, -10.876, 15.832], [-1.814, -7.995, 15.827], [-1.837, -5.082, 15.81], [-1.812, -2.169, 15.828], [-1.796, -13.807, 15.833], [-2.708, -9.438, 16.223], [-2.807, -6.542, 16.063], [-2.807, -3.622, 16.062], [-2.707, -0.725, 16.222], [-2.759, -12.342, 16.109], [-5.081, -10.857, 16.635], [-5.105, -8.048, 16.678], [-5.123, -5.083, 16.684], [-5.104, -2.116, 16.678], [-5.082, -13.825, 16.638], [-0.314, -10.937, 16.606], [-0.338, -7.956, 16.606], [-0.407, -5.079, 16.636], [-0.338, -2.199, 16.606], [-0.315, -13.735, 16.609], [-4.189, -9.46, 17.089], [-4.49, -6.568, 16.14], [-4.49, -3.597, 16.138], [-4.188, -0.704, 17.088], [-4.451, -12.342, 16.123], [-7.811, -2.843, 19.013], [-11.485, -0.388, 19.759], [-7.835, -7.263, 18.982], [-11.355, -5.038, 19.569], [-7.959, -12.328, 18.608], [-11.491, -9.731, 19.761], [-8.861, -5.038, 21.151], [-12.936, -2.83, 20.927], [-8.583, -9.732, 20.645], [-12.951, -7.266, 20.881], [-8.582, -0.369, 20.656], [-13.089, -12.32, 20.545], [-9.915, -2.653, 23.396], [-6.117, -0.233, 23.396], [-9.915, -7.493, 23.396], [-6.117, -5.073, 23.396], [-9.915, -12.333, 23.396], [-6.117, -9.913, 23.396], [-7.383, -2.653, 25.008], [-11.18, -0.233, 25.008], [-7.383, -7.493, 25.008], [-11.18, -5.073, 25.008], [-7.383, -12.333, 25.008], [-11.18, -9.913, 25.008], [-8.649, -5.073, 27.407], [-12.446, -2.653, 27.407], [-8.649, -9.913, 27.407], [-12.446, -7.493, 27.407], [-8.649, -0.233, 27.407], [-12.446, -12.333, 27.407], [-9.915, -2.653, 29.02], [-6.117, -0.233, 29.02], [-9.915, -7.493, 29.02], [-6.117, -5.073, 29.02], [-9.915, -12.333, 29.02], [-6.117, -9.913, 29.02]]}, "structure_relaxed_by_DFT": {"cell_angstrom": [[-7.595, 0.0, 0.0], [0.0, -14.52, 0.0], [0.0, 0.0, 34.52]], "elements": ["Si", "Si", "Si", "Si", "Si", "N", "N", "N", "N", "N", "N", "N", "N", "N", "N", "N", "N", "N", "N", "N", "Si", "Si", "Si", "Si", "Si", "Si", "Si", "Si", "Si", "Si", "N", "N", "N", "N", "N", "N", "N", "N", "N", "N", "Si", "Si", "Si", "Si", "Si", "Si", "Si", "Si", "Si", "Si", "N", "N", "N", "N", "N", "N", "N", "N", "N", "N", "N", "N", "N", "N", "N", "Si", "Si", "Si", "Si", "Si", "Si", "Si", "Si", "Si", "Si", "N", "N", "N", "N", "N", "N", "N", "N", "N", "N", "N", "N", "N", "N", "N", "Si", "Si", "Si", "Si", "Si", "Si", "Si", "Si", "Si", "Si", "N", "N", "N", "N", "N", "N", "N", "N", "N", "N", "Si", "Si", "Si", "Si", "Si", "Si", "Si", "Si", "Si", "Si", "N", "N", "N", "N", "N", "N", "N", "N", "N", "N", "N", "N", "N", "N", "N", "Si", "Si", "Si", "Si", "Si", "Bi", "Bi", "Bi", "Bi", "Bi", "Bi", "Bi", "Bi", "Bi", "Bi", "Bi", "Bi", "Bi", "Bi", "Bi", "Bi", "Bi", "Bi", "Bi", "Bi", "Bi", "Bi", "Bi", "Bi", "Bi", "Bi", "Bi", "Bi", "Bi", "Bi", "Bi", "Bi", "Bi", "Bi", "Bi", "Bi"], "positions_angstrom": [[-6.897, -10.89, 6.013], [-6.897, -7.986, 6.013], [-6.897, -5.082, 6.013], [-6.897, -2.178, 6.013], [-6.897, -13.794, 6.013], [-3.353, -9.439, 5.623], [-3.353, -6.535, 5.623], [-3.353, -3.631, 5.623], [-3.353, -0.727, 5.623], [-3.353, -12.343, 5.623], [-6.223, -9.438, 5.5], [-6.223, -6.534, 5.5], [-6.223, -3.63, 5.5], [-6.223, -0.726, 5.5], [-6.223, -12.342, 5.5], [-0.947, -10.89, 6.26], [-0.947, -7.986, 6.26], [-0.947, -5.082, 6.26], [-0.947, -2.178, 6.26], [-0.947, -13.794, 6.26], [-1.952, -9.438, 6.452], [-1.952, -6.534, 6.452], [-1.952, -3.63, 6.452], [-1.952, -0.726, 6.452], [-1.952, -12.342, 6.452], [-4.714, -9.438, 6.474], [-4.714, -6.534, 6.474], [-4.714, -3.63, 6.474], [-4.714, -0.726, 6.474], [-4.714, -12.342, 6.474], [-5.263, -10.89, 7.446], [-5.263, -7.986, 7.446], [-5.263, -5.082, 7.446], [-5.263, -2.178, 7.446], [-5.263, -13.794, 7.446], [-2.349, -9.438, 8.165], [-2.349, -6.534, 8.165], [-2.349, -3.63, 8.165], [-2.349, -0.726, 8.165], [-2.349, -12.342, 8.165], [-2.426, -10.89, 9.063], [-2.426, -7.986, 9.063], [-2.426, -5.082, 9.063], [-2.426, -2.178, 9.063], [-2.426, -13.794, 9.063], [-5.419, -10.89, 9.233], [-5.419, -7.986, 9.233], [-5.419, -5.082, 9.233], [-5.419, -2.178, 9.233], [-5.419, -13.794, 9.233], [-6.279, -9.438, 9.655], [-6.279, -6.534, 9.655], [-6.279, -3.63, 9.655], [-6.279, -0.726, 9.655], [-6.279, -12.342, 9.655], [-1.037, -10.89, 10.09], [-1.037, -7.986, 10.09], [-1.037, -5.082, 10.09], [-1.037, -2.178, 10.09], [-1.037, -13.794, 10.09], [-3.875, -10.89, 10.01], [-3.875, -7.986, 10.01], [-3.875, -5.082, 10.01], [-3.875, -2.178, 10.01], [-3.875, -13.794, 10.01], [-0.212, -9.438, 10.495], [-0.212, -6.534, 10.495], [-0.212, -3.63, 10.495], [-0.212, -0.726, 10.495], [-0.212, -12.342, 10.495], [-3.646, -10.888, 11.723], [-3.645, -7.994, 11.724], [-3.641, -5.082, 11.721], [-3.645, -2.17, 11.724], [-3.646, -13.796, 11.723], [-7.59, -9.44, 12.194], [-7.565, -6.536, 12.23], [-7.565, -3.628, 12.23], [-7.59, -0.724, 12.194], [-7.574, -12.342, 12.239], [-2.814, -9.442, 12.159], [-2.818, -6.536, 12.161], [-2.818, -3.628, 12.161], [-2.814, -0.722, 12.158], [-2.822, -12.342, 12.171], [-5.189, -10.886, 12.503], [-5.184, -7.994, 12.515], [-5.175, -5.082, 12.526], [-5.184, -2.17, 12.515], [-5.189, -13.798, 12.503], [-6.051, -9.443, 12.953], [-6.006, -6.542, 12.971], [-6.006, -3.622, 12.971], [-6.052, -0.722, 12.953], [-6.005, -12.342, 12.964], [-1.415, -9.441, 13.183], [-1.422, -6.541, 13.183], [-1.422, -3.623, 13.182], [-1.415, -0.722, 13.183], [-1.428, -12.342, 13.2], [-1.49, -10.885, 14.119], [-1.496, -7.991, 14.101], [-1.462, -5.082, 14.096], [-1.497, -2.172, 14.1], [-1.49, -13.798, 14.12], [-6.376, -9.45, 14.641], [-6.077, -6.553, 14.763], [-6.077, -3.612, 14.763], [-6.375, -0.715, 14.641], [-6.043, -12.342, 14.753], [-6.52, -10.841, 15.672], [-6.543, -8.068, 15.679], [-6.61, -5.082, 15.717], [-6.543, -2.097, 15.679], [-6.52, -13.844, 15.673], [-1.764, -10.871, 15.847], [-1.778, -8.002, 15.829], [-1.792, -5.082, 15.819], [-1.777, -2.162, 15.828], [-1.763, -13.813, 15.848], [-2.687, -9.438, 16.215], [-2.765, -6.541, 16.061], [-2.764, -3.623, 16.06], [-2.687, -0.726, 16.215], [-2.722, -12.342, 16.122], [-5.05, -10.859, 16.62], [-5.073, -8.047, 16.661], [-5.099, -5.082, 16.645], [-5.073, -2.118, 16.662], [-5.049, -13.826, 16.619], [-0.281, -10.941, 16.609], [-0.307, -7.959, 16.583], [-0.36, -5.083, 16.626], [-0.307, -2.206, 16.582], [-0.28, -13.742, 16.61], [-4.155, -9.46, 17.12], [-4.433, -6.57, 16.182], [-4.433, -3.594, 16.183], [-4.155, -0.704, 17.119], [-4.405, -12.342, 16.159], [-7.701, -2.816, 19.13], [-11.445, -0.392, 19.767], [-7.706, -7.321, 19.123], [-11.294, -5.071, 19.519], [-7.935, -12.334, 18.698], [-11.451, -9.76, 19.77], [-8.751, -5.067, 21.074], [-12.806, -2.868, 20.969], [-8.554, -9.805, 20.769], [-12.81, -7.276, 20.96], [-8.55, -0.334, 20.775], [-13.074, -12.34, 20.556], [-9.956, -2.649, 23.266], [-6.158, -0.229, 23.266], [-9.956, -7.489, 23.266], [-6.158, -5.069, 23.266], [-9.956, -12.33, 23.266], [-6.158, -9.909, 23.266], [-7.424, -2.649, 24.879], [-11.222, -0.229, 24.879], [-7.424, -7.489, 24.879], [-11.222, -5.069, 24.879], [-7.424, -12.33, 24.879], [-11.222, -9.909, 24.879], [-8.69, -5.069, 27.277], [-12.487, -2.649, 27.277], [-8.69, -9.909, 27.277], [-12.487, -7.489, 27.277], [-8.69, -0.229, 27.277], [-12.487, -12.33, 27.277], [-9.956, -2.649, 28.89], [-6.158, -0.229, 28.89], [-9.956, -7.489, 28.89], [-6.158, -5.069, 28.89], [-9.956, -12.33, 28.89], [-6.158, -9.909, 28.89]]}, "work_of_adhesion_is_capped": "The calculated work to part is larger than the metal's own work of cohesion, so the work of adhesion is the latter. The work to part is the interface's, and a margin of under about 0.1 J/m² doesn't settle which would break first.", "notes_on_the_results": {"warnings": ["The ceramic's top, from which the height is taken, is at its highest Si, and 0.41 Å above the bare face's. Of the atoms in its outer 1 Å, 2 of 15 Si have risen by 0.56 Å and 1 of 15 N has risen by 0.10 Å. The rest have kept their heights within 0.1 Å."]}, "run_times": ["search of a film's placings with PET-MAD (176 atoms): 128 s on 16 vCPUs (Intel Xeon).", "r²SCAN+rVV10 relaxation of a slab, 5 runs (36 to 176 atoms): 33 to 1,176 s each on 16 vCPUs (AMD EPYC, Intel Xeon).", "r²SCAN+rVV10 levels of a slab (176 atoms): 162 s on 16 vCPUs (Intel Xeon)."]}